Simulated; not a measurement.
{"formula": "BaIr2PdGa4", "space_group": "R-3m", "property": "plasma frequency and Fermi velocity", "method": {"name": "r²SCAN", "program": "The DFT code and BoltzTraP2 26.3.1", "known_error": "In our tests on 28 metals, its plasma frequencies missed the measured ones by 13% in the median and were mostly too high, most of all in the magnets Fe and FeSn, at 1.7 and 2.6 times the measured."}, "notes": ["BoltzTraP2 interpolated the bands from 1008 irreducible k-points. The sums over the Fermi surface are at 300 K, without spin–orbit coupling. The plasma frequency is Drude's, unscreened. All electrons are taken to have one mean free path λ, which isn't calculated. Correlations that make electrons heavier are left out."], "structure": {"cell": {"a": 4.268, "c": 28.902}, "sites": [["Ba", "3a", 0, 0, 0], ["Ir", "6c", 0, 0, 0.2247], ["Pd", "3b", 0, 0, 0.5], ["Ga", "6c", 0, 0, 0.1326], ["Ga", "6c", 0, 0, 0.4108]], "relaxed_in": "r²SCAN", "starting_structure": "a calculated one from the Alexandria database"}, "values": {"plasma_frequency_eV": 4.63, "rms_fermi_velocity_1e5_m_per_s": 7.02, "resistivity_times_mean_free_path_1e-16_ohm_m2": 18.1, "lowest_plasma_frequency_eV": 1.91, "highest_plasma_frequency_eV": 5.51, "resistivity_times_mean_free_path_along_best_axis_1e-16_ohm_m2": 13.4, "resistivity_times_mean_free_path_along_worst_axis_1e-16_ohm_m2": 61.5}, "ground_state": {"method": "r²SCAN", "program": "dft", "energy_above_hull_meV_per_atom": 82, "magnetic_order": "none"}, "notes_on_the_results": {"notes": ["The plasma frequency is 5.51 eV in the ab plane and 1.91 along c, with a root mean square of 4.63. On their own k-mesh, these sums have 0.32 states per eV and atom at the Fermi level.", "The resistivity times λ is 13.4 × 10⁻¹⁶ Ω m² in the ab plane and 61.5 along c, with a harmonic mean of 18.1."]}, "run_times": {"this_property": ["r²SCAN single point with band energies (8 atoms, 392 k-points, bands at 66 k-points): 16 s on 4 vCPUs (AMD EPYC).", "r²SCAN single point with band energies, 6 runs (8 atoms, 392 k-points): from 8 s (bands at 144 k-points) to 20 s (bands at 320 k-points) on 16 vCPUs, summing to 80 s.", "BoltzTraP2, band interpolation and Boltzmann transport, 4 runs (8 atoms, 5 bands): from 8 s (66 irreducible k-points) to 15 s (1,008 irreducible k-points) on 4 vCPUs (AMD EPYC), summing to 42 s.", "Together these used 25 vCPU-minutes."]}}